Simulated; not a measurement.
{"formula": "BaMg2F6", "space_group": "P4/mmm", "property": "elastic stiffness", "method": {"name": "r²SCAN, from the stresses under strains of about 1% with the atoms relaxed, at 0 K", "program": "dft", "known_error": "In our tests of r²SCAN on semiconductors and insulators without moments, the bulk modulus was typically 6% from the measured one (167 crystals), and the shear modulus 4%, mostly too high (57)."}, "notes": ["The constants are the independent ones, in Voigt's notation, with x along a and y in the plane of a and b.", "The first three moduli are a polycrystal's, as Hill's means of Reuss's and Voigt's bounds, and they give the sound speeds and the Debye temperature. The hydrostatic bulk modulus is a single crystal's, in the limit of zero pressure. The minimum conductivity is Cahill's estimate of what vibrations alone would carry in the same solid fully disordered, at high temperature, and isn't the crystal's.", "An elastically stable crystal can still have unstable vibrations.", "The remaining notes are on the crystal's structure and ground state.", "The gap of a halide in r²SCAN is typically 25 to 35% too narrow, by our tests."], "structure": {"cell": {"a": 3.951, "c": 8.314}, "sites": [["Ba", "1a", 0, 0, 0], ["Mg", "2h", 0.5, 0.5, 0.2761], ["F", "1c", 0.5, 0.5, 0], ["F", "1d", 0.5, 0.5, 0.5], ["F", "4i", 0, 0.5, 0.2277]], "relaxed_in": "r²SCAN", "starting_structure": "a calculated one, made by putting other elements into a structure from the Materials Project or the Crystallography Open Database and relaxing it with the learned potential PET-OMat"}, "values": {"bulk_modulus_GPa": 79.5, "shear_modulus_GPa": 28.8, "young_modulus_GPa": 77.1, "poisson_ratio": 0.34, "elastically_stable": true, "elastic_constants_GPa": {"C11": 137, "C12": 36.8, "C13": 66.2, "C33": 103, "C44": 20.8, "C66": 45.4}, "density_g_per_cm3": 3.84, "hydrostatic_bulk_modulus_GPa": 79.5, "bulk_modulus_bounds_GPa": [79.5, 79.5], "shear_modulus_bounds_GPa": [26.3, 31.3], "universal_anisotropy_index": 0.94, "bulk_over_shear_modulus": 2.76, "young_moduli_along_x_y_z_GPa": [94.3, 94.3, 53.1], "linear_compressibilities_along_x_y_z_per_TPa": [4.04, 4.04, 4.49], "longitudinal_sound_speed_km_per_s": 5.54, "transverse_sound_speed_km_per_s": 2.74, "mean_sound_speed_km_per_s": 3.08, "debye_temperature_K": 376, "minimum_lattice_thermal_conductivity_W_per_m_K": 1.0}, "ground_state": {"method": "r²SCAN", "program": "dft", "energy_above_hull_meV_per_atom": 44, "magnetic_order": "none"}, "run_times": {"this_property": ["r²SCAN relaxation in a fixed cell for the elastic constants, 2 runs (9 atoms, 144 k-points, 4 steps): 7 to 12 s each on 16 vCPUs.", "r²SCAN relaxation in a fixed cell for the elastic constants, 3 runs (9 atoms, 144 k-points): from 12 s (3 steps) to 20 s (4 steps) on 4 vCPUs (Intel Xeon), summing to 46 s.", "Together these used 8.1 vCPU-minutes."]}}